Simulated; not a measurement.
{"title": "Dissociative adsorption, on bare W(110): Ti(NMe₂)₄ dissociates at its bond to NMe₂", "sort": "dissociative adsorption", "process": "Steps of this sort occur in chemical vapour and atomic layer deposition. These molecules and this surface are one of many combinations that were calculated for comparison, and need not be a working process.", "equation": "Ti(NMe₂)₄ → Ti(NMe₂)₃* + NMe₂*", "notation": "A star marks what is bound to the surface. NMe₂ is dimethylamido.", "surface": "bare W(110)", "molecules": ["Ti(NMe₂)₄, tetrakis(dimethylamido)titanium (TDMAT)"], "series": [{"series": "on several surfaces: Ti(NMe₂)₄ dissociates at its bond to NMe₂", "what_changes": "the surface", "here": "bare W(110)"}, {"series": "on bare W(110): M(NMe₂)₄ dissociates at its bond to NMe₂", "what_changes": "the central atom M", "here": "Ti"}, {"series": "on bare W(110): TiL₄ dissociates at its bond to L", "what_changes": "the ligand L", "here": "NMe₂"}, {"series": "on bare W(110): Ti(NMe₂)₄ loses one NMe₂ after another, the first as it arrives from the gas", "what_changes": "the number of ligands already lost", "here": 0}], "method": {"slab": "The slab was cut from the bulk crystal, with 4 atomic layers. The lowest 2 are held at the bulk's places. The cell has r²SCAN+rVV10's own lattice constants. For this record DFT relaxed all but the 32 held atoms of the slab's 64 (W₆₄), in a periodic cell of 10.95 by 10.95 Å at 109° (1.13 nm²) that is 25 Å high.", "dft": "Plane-wave PAW DFT in our DFT code, with a cutoff of 510 eV (around which the plane waves fade out), a 3×3 mesh of k-points centred on Γ, Gaussian smearing of 0.2 eV and a dipole correction. Each gas is one molecule in a box, at the same cutoff. Structures were converged on r²SCAN+rVV10's own forces, to 0.03 eV/Å unless a doubt says otherwise, by our optimiser, in which a learned potential only chooses the next point. Each energy is then a single point with a search for lower electronic states, magnetic ones included. The values in rev-vdW-DF2 and RPBE are such single points on r²SCAN+rVV10's structures, and not those methods' own minima or saddles. RPBE has no dispersion term, so can put a state that dispersion binds, as it does a large adsorbed molecule, far too high. The values on a finer k-mesh are single points on the same structures.", "search": "Paths were searched with the potential PET-MAD (PET-MAD-S 1.6, learned from r²SCAN without spin), with D3(BJ) added. From 8 choices of reacting atoms it relaxed 224 poses with the bonds half made, tried to climb from 32 of them to saddles, and drove the bonds from 20 other starts, and found 21 paths, repeats included. The choices were of these sorts: over one W atom; with the molecule's Ti brought to a W atom bonded to ten W, and its N to a W atom bonded to ten W; with only the ligand brought to a W atom bonded to ten W. A second learned potential made 192 further searches for saddles and relaxed 200 poses of the adsorbed gas. The path that is given began as the second potential's proposal. 10 of the lowest paths were then tried in DFT. The record gives one that runs downhill from the gas if there is one, and otherwise the lowest, preferring those without side reactions. Each saddle has a negative curvature in DFT, and was followed down on both sides. A lower path, or another reaction altogether, may exist. Any barrier between the gas and the path's start wasn't searched for in DFT.", "zero_point_terms": "They are harmonic, from the vibrations of 15 atoms at and around the reacting bonds, with all the others held. Each is for r²SCAN+rVV10's own states, and needn't suit a method whose value is between others. None is given for a value whose free molecule isn't wholly among those atoms.", "warnings": "The optimiser's points go through the program's interface for dynamics, which can warn of a trajectory's energy whenever the search jumps to an unrelated structure. A real change of electronic state at a given structure shows against its single point, and is then listed as a doubt."}, "known_errors": ["This sort of step missed our check against measurements. Against 10 barriers from the gas to the dissociation of H₂, CH₄ and NH₃ on elemental metals, derived from experiments, r²SCAN+rVV10 was off by 0.34 eV on average (55% of their mean size), and too low in 9. Of 24 differences over 0.3 eV between those cases, r²SCAN+rVV10 had the right sign in 24, and was off by 0.26 eV (35%) on average. Most of the references are for a rigid face, where ours relaxes. That of H₂ on Ru is on the way in from the gas, where ours is a later saddle. No precursor was checked.", "In 97 random steps of this kind, searched with one potential, a second search with twice the tries found a path more than 0.1 eV lower, or one with no barrier, in 16, where barriers averaged 0.9 eV. Three slower ones hadn't ended, and neither search can find a mechanism that wasn't among its routes.", "On our structures, mostly of non-metals, VASP's single points repeated 133 of r²SCAN+rVV10's barriers to 0.008 eV on average (1% of their mean size), and 159 reaction energies to 0.012 eV (1%). A finer k-mesh moved such values by under 0.01 eV on average (under 1%), and by 0.17 eV at most.", "Energies are electronic ones, extrapolated to no smearing, with no zero-point, thermal or entropy terms and no spin–orbit coupling. They hold for this slab and coverage, and the slab's size wasn't varied for this case."], "reacting_bonds": {"site_and_mechanism": "with the molecule's Ti brought to a W atom bonded to ten W, and its N to a W atom bonded to ten W", "bonds_to_break": ["Ti65–N76"], "pairs_that_the_search_drew_together": ["Ti65–W52", "N76–W64"]}, "outcome": "One saddle was found on the path.", "values": [{"quantity": "barrier", "definition": "The energy of the saddle less that of the adsorbed complex. The path itself starts 0.07 eV above the latter, and no barrier between those two was calculated.", "eV": {"r²SCAN+rVV10": 0.54, "rev-vdW-DF2": 0.53, "RPBE": 0.52, "r²SCAN+rVV10 on a finer k-mesh": 0.55}, "agreement": "The slab's 2 methods with dispersion span 0.01 eV, or 2% of r²SCAN+rVV10's value.", "zero_point_term_to_add_eV": {"r²SCAN+rVV10": -0.01}}, {"quantity": "saddle's energy from the gas", "definition": "The energy of the saddle less that of the reactants apart. It's negative where the saddle lies below the gas's level.", "eV": {"r²SCAN+rVV10": -3.3, "rev-vdW-DF2": -2.76, "RPBE": 0.42, "r²SCAN+rVV10 on a finer k-mesh": -3.25}, "agreement": "The slab's 2 methods with dispersion agree on the sign, and span 0.54 eV, or 16% of r²SCAN+rVV10's value. RPBE, without dispersion, has the opposite sign to r²SCAN+rVV10."}, {"quantity": "reverse barrier", "definition": "The energy of the saddle less that of the path's end.", "eV": {"r²SCAN+rVV10": 0.22, "rev-vdW-DF2": 0.21, "RPBE": 0.26, "r²SCAN+rVV10 on a finer k-mesh": 0.21}, "agreement": "The slab's 2 methods with dispersion span 0.01 eV, or 5% of r²SCAN+rVV10's value.", "zero_point_term_to_add_eV": {"r²SCAN+rVV10": -0.02}}, {"quantity": "adsorption energy", "definition": "The energy of the adsorbed complex less that of the reactants apart. It's negative where the gas binds, before it reacts. Only places near the reacting sites were searched.", "eV": {"r²SCAN+rVV10": -3.84, "rev-vdW-DF2": -3.28, "RPBE": -0.1, "r²SCAN+rVV10 on a finer k-mesh": -3.81}, "agreement": "The slab's 2 methods with dispersion agree on the sign, and span 0.56 eV, or 15% of r²SCAN+rVV10's value. RPBE, without dispersion, has the same sign as r²SCAN+rVV10."}, {"quantity": "reaction energy", "definition": "The energy of the path's end less that of the reactants apart. It's negative where the step releases energy. The product is the minimum in which this path ends, and may not be the lowest.", "eV": {"r²SCAN+rVV10": -3.52, "rev-vdW-DF2": -2.97, "RPBE": 0.16, "r²SCAN+rVV10 on a finer k-mesh": -3.47}, "agreement": "The slab's 2 methods with dispersion agree on the sign, and span 0.55 eV, or 16% of r²SCAN+rVV10's value. RPBE, without dispersion, has the opposite sign to r²SCAN+rVV10."}, {"quantity": "reaction energy to the lowest product found", "definition": "The same equation's energy, to the lowest product of a separate search over sites and conformers, which a learned potential proposed and DFT relaxed. No path to that product was calculated. This case's series take this value. Its route or site, before it relaxed: with only the ligand brought to a W atom bonded to ten W. In it Ti65 is bonded to N67, N94, N85, W58, W57, W54 and W53; N76 is bonded to C75, C77, W64 and W52.", "eV": {"r²SCAN+rVV10": -4.3, "rev-vdW-DF2": -3.79, "RPBE": -0.8, "r²SCAN+rVV10 on a finer k-mesh": -4.25}, "agreement": "The slab's 2 methods with dispersion agree on the sign, and span 0.51 eV, or 12% of r²SCAN+rVV10's value. RPBE, without dispersion, has the same sign as r²SCAN+rVV10."}], "rate_constants": {"about": "log₁₀ of rates in s⁻¹ over one saddle at one site, by harmonic transition-state theory. Each takes its method's energies, and r²SCAN+rVV10's quantum vibrations of the atoms that the zero-point terms cover, with those under 50 cm⁻¹ raised to that. The spread is that of the methods with dispersion. It isn't the whole error, since tunnelling, other paths, anharmonic motion and the other atoms' entropy are left out. None is given where a barrier is too low for the theory, or from a molecule that the method binds by under 3kT. They haven't been checked against measurements, and aren't rates of growth or etching.", "tables": [{"of": "From the adsorbed complex over the saddle. The molecule can desorb instead, so this doesn't rank gases by how readily they react.", "rates": [{"celsius": 100, "log10_per_second": {"r²SCAN+rVV10": 5.7, "rev-vdW-DF2": 5.9, "RPBE": 6.1}, "spread_in_decades": 0.2}, {"celsius": 200, "log10_per_second": {"r²SCAN+rVV10": 7.3, "rev-vdW-DF2": 7.5, "RPBE": 7.6}, "spread_in_decades": 0.2}, {"celsius": 300, "log10_per_second": {"r²SCAN+rVV10": 8.4, "rev-vdW-DF2": 8.5, "RPBE": null}, "spread_in_decades": 0.1}, {"celsius": 400, "log10_per_second": {"r²SCAN+rVV10": 9.1, "rev-vdW-DF2": 9.3, "RPBE": null}, "spread_in_decades": 0.2}]}, {"of": "Backwards from the path's end over the saddle.", "rates": [{"celsius": 100, "log10_per_second": {"r²SCAN+rVV10": 10.0, "rev-vdW-DF2": 10.1, "RPBE": 9.5}, "spread_in_decades": 0.1}, {"celsius": 200, "log10_per_second": {"r²SCAN+rVV10": 10.6, "rev-vdW-DF2": 10.7, "RPBE": 10.2}, "spread_in_decades": 0.1}, {"celsius": 300, "log10_per_second": {"r²SCAN+rVV10": 11.0, "rev-vdW-DF2": 11.1, "RPBE": 10.7}, "spread_in_decades": 0.1}, {"celsius": 400, "log10_per_second": {"r²SCAN+rVV10": 11.3, "rev-vdW-DF2": 11.4, "RPBE": 11.0}, "spread_in_decades": 0.1}]}]}, "states": {"about": "All of these are r²SCAN+rVV10's, unless a key names another method. An atom's number is its place in the cell, and a bonded neighbour is any atom within about 1.3 times the sum of the covalent radii, which at a saddle can be a mere contact. Energies count from the surface before the step, with any arriving gas far away. An imaginary wavenumber is from DFT's curvature along a direction that the optimiser's model gave, so its size is a lower limit. Where a molecule has no bound empty level, its LUMO is a state of its box. A d band's centre is taken from 10 eV below the Fermi level to 5 eV above. The dipole is the whole cell's, and is positive where its positive end is on top.", "in_order": [{"state": "the surface before the step", "is": "a minimum", "bonded_neighbours_Å": {"W52": "10 W at 2.68 to 3.16", "W64": "10 W at 2.68 to 3.16"}, "bader_charges_e": {"W52": -0.06, "W64": -0.06}, "work_function_eV": 4.99, "d_band_centres_from_the_fermi_level_eV": {"W52": -0.2, "W64": -0.2}, "dipole_e_Å": 0.06}, {"state": "the arriving gas", "is": "a molecule of TiC₈H₂₄N₄", "lengths_Å": {"Ti65–N76": 1.91}, "bonded_neighbours_Å": {"Ti65": "N76 1.91, N94 1.91, N85 1.91, N67 1.91", "N76": "C75 1.44, C77 1.45, Ti65 1.91"}, "bader_charges_e": {"Ti65": 2.07, "N76": -1.22}, "homo_lumo_gap_eV": {"r²SCAN+rVV10": 3.47}}, {"state": "the adsorbed complex", "is": "a minimum off the path, the lowest that was found with the gas whole, which may lie at another site", "energy_eV": -3.84, "lengths_Å": {"Ti65–N76": 2.11, "Ti65–W52": 2.88, "N76–W52": 2.23}, "bonded_neighbours_Å": {"W52": "N76 2.23, 10 W at 2.73 to 3.21, Ti65 2.88", "Ti65": "N67 1.96, N85 2.07, N94 2.07, N76 2.11, W52 2.88, W51 3.00, W56 3.00", "N76": "C75 1.46, C77 1.46, Ti65 2.11, W52 2.23"}, "bader_charges_e": {"W52": 0.13, "Ti65": 1.86, "N76": -1.21, "sum over the atoms from the gas": -0.54}, "work_function_eV": 3.2, "dipole_e_Å": 1.17, "other_bonds_since_the_reactants": "W51–Ti65, W51–N94, W52–N76, W56–Ti65 and W56–N85 formed"}, {"state": "the path's start", "is": "a minimum", "energy_eV": -3.77, "lengths_Å": {"Ti65–N76": 2.05, "Ti65–W52": 2.88, "N76–W64": 2.23}, "other_bonds_since_the_reactants": "W49–Ti65, W49–N67, W51–H89, W52–N85 and W64–Ti65 formed"}, {"state": "the saddle", "is": "a saddle", "energy_eV": -3.3, "lengths_Å": {"Ti65–N76": 2.44, "Ti65–W52": 2.92, "N76–W64": 2.31}, "imaginary_wavenumber_per_cm": 123, "bonded_neighbours_Å": {"W52": "N85 2.17, 10 W at 2.72 to 3.22, Ti65 2.92", "W64": "N76 2.31, 10 W at 2.68 to 3.20, Ti65 2.77", "Ti65": "N94 1.99, N67 2.10, N85 2.13, N76 2.44, W64 2.77, W52 2.92, W49 3.00", "N76": "C75 1.48, C77 1.48, W64 2.31, W60 2.50, Ti65 2.44"}, "bader_charges_e": {"W52": 0.25, "W64": 0.03, "Ti65": 1.76, "N76": -1.22, "sum over the atoms from the gas": -0.64}, "work_function_eV": 3.18, "dipole_e_Å": 1.19, "other_bonds_since_the_reactants": "W49–Ti65, W49–N67, W52–N85, W60–N76 and W64–Ti65 formed"}, {"state": "the path's end", "is": "a minimum", "energy_eV": -3.52, "lengths_Å": {"Ti65–N76": 3.35, "Ti65–W52": 2.83, "N76–W64": 2.42}, "bonded_neighbours_Å": {"W52": "N85 2.20, 10 W at 2.75 to 3.21, Ti65 2.83", "W64": "N76 2.42, 10 W at 2.72 to 3.23, Ti65 2.86", "Ti65": "N94 1.96, N67 2.05, N85 2.05, W52 2.83, W64 2.86, W49 2.98", "N76": "C77 1.47, C75 1.48, W60 2.12, W64 2.42"}, "bader_charges_e": {"W52": 0.18, "W64": -0.01, "Ti65": 1.7, "N76": -1.18, "sum over the atoms from the gas": -0.68}, "work_function_eV": 3.09, "dipole_e_Å": 1.25, "other_bonds_since_the_reactants": "W49–Ti65, W49–N67, W52–N85, W59–H81, W60–N76 and W64–Ti65 formed"}]}, "structures": {"about": "Positions in Å of the reacting groups and the atoms that hold them, with the vacuum along +z. The slab is periodic in its plane, so two bonded atoms may be printed a cell apart. The minima and saddles are r²SCAN+rVV10's.", "the path's start": "W49 3.68 5.17 12.80; W51 5.48 -0.03 12.63; W52 4.56 2.59 12.78; W59 -0.01 0.00 12.62; W60 -0.93 2.58 12.61; W64 1.82 2.56 12.82; Ti65 3.34 3.47 15.24; C66 2.64 6.50 15.47; N67 3.64 5.52 15.04; C68 4.91 6.00 15.61; H69 2.73 6.75 16.53; H70 2.81 7.48 14.95; H71 1.62 6.19 15.25; H72 5.06 7.06 15.36; H73 5.77 5.47 15.21; H74 4.91 5.90 16.71; C75 0.47 3.50 15.63; N76 1.48 2.62 15.02; C77 1.32 1.32 15.69; H78 0.60 3.53 16.72; H79 0.52 4.51 15.22; H80 -0.54 3.13 15.40; H81 2.09 0.61 15.38; H82 0.35 0.88 15.41; H83 1.35 1.44 16.78; C84 4.97 0.79 15.28; N85 4.99 2.21 14.94; C86 6.24 2.72 15.51; H87 4.01 0.32 15.09; H88 5.27 0.61 16.32; H89 5.79 0.24 14.72; H90 6.38 3.78 15.31; H91 6.27 2.55 16.60; H92 7.11 2.18 15.08; C93 3.17 4.40 18.16; N94 3.41 3.33 17.21; C95 3.64 2.12 17.97; H96 2.95 5.34 17.67; H97 2.33 4.17 18.83; H98 4.05 4.56 18.82; H99 3.65 1.24 17.33; H100 4.59 2.15 18.52; H101 2.85 1.96 18.72", "the saddle": "W49 3.66 5.16 12.79; W51 5.48 -0.03 12.63; W52 4.53 2.56 12.80; W59 -0.01 -0.03 12.61; W60 -0.86 2.60 12.72; W64 1.81 2.55 12.72; Ti65 2.94 3.39 15.11; C66 2.59 6.46 15.47; N67 3.51 5.41 15.02; C68 4.79 5.75 15.67; H69 2.68 6.65 16.55; H70 2.85 7.43 15.00; H71 1.55 6.24 15.23; H72 5.01 6.82 15.53; H73 5.62 5.20 15.23; H74 4.76 5.54 16.75; C75 0.07 3.79 15.48; N76 0.65 2.67 14.71; C77 0.33 1.46 15.51; H78 0.50 3.84 16.49; H79 0.21 4.75 14.97; H80 -1.02 3.67 15.58; H81 0.82 0.58 15.07; H82 -0.75 1.29 15.53; H83 0.68 1.58 16.54; C84 4.50 0.79 15.34; N85 4.69 2.19 14.93; C86 5.89 2.62 15.68; H87 3.51 0.41 15.07; H88 4.65 0.66 16.41; H89 5.28 0.13 14.88; H90 6.28 3.55 15.29; H91 5.67 2.72 16.75; H92 6.68 1.86 15.55; C93 2.67 4.08 18.00; N94 2.78 2.99 17.05; C95 2.76 1.75 17.79; H96 2.65 5.05 17.52; H97 1.75 4.00 18.60; H98 3.51 4.08 18.71; H99 2.68 0.88 17.15; H100 3.67 1.64 18.41; H101 1.91 1.72 18.49", "the path's end": "W49 3.68 5.18 12.79; W51 5.49 -0.04 12.63; W52 4.56 2.57 12.76; W59 0.00 -0.03 12.62; W60 -0.92 2.60 12.71; W64 1.81 2.56 12.82; Ti65 3.26 3.40 15.13; C66 2.48 6.16 15.62; N67 3.61 5.42 15.05; C68 4.82 6.00 15.65; H69 2.55 6.23 16.71; H70 2.45 7.19 15.23; H71 1.52 5.71 15.36; H72 4.83 7.09 15.46; H73 5.73 5.60 15.22; H74 4.84 5.85 16.74; C75 -0.21 3.45 15.54; N76 0.11 2.41 14.55; C77 -0.05 1.14 15.25; H78 0.49 3.40 16.39; H79 -0.17 4.44 15.09; H80 -1.23 3.31 15.92; H81 0.39 0.27 14.71; H82 -1.10 0.94 15.48; H83 0.52 1.14 16.19; C84 4.82 0.84 15.36; N85 4.93 2.22 14.91; C86 6.14 2.76 15.55; H87 3.86 0.41 15.12; H88 4.99 0.76 16.45; H89 5.64 0.21 14.91; H90 6.31 3.80 15.28; H91 6.07 2.68 16.65; H92 7.02 2.19 15.22; C93 2.95 3.69 17.99; N94 2.81 2.72 16.91; C95 2.54 1.42 17.49; H96 3.28 4.66 17.61; H97 1.99 3.85 18.52; H98 3.68 3.35 18.73; H99 2.45 0.65 16.72; H100 3.34 1.12 18.18; H101 1.61 1.43 18.07"}, "run_times": ["search for the step's paths with the learned potential PET-MAD and D3(BJ) (101 atoms): 2,416 s on 16 vCPUs (Intel Xeon).", "first guesses at the step's saddles with the learned potential PET-MAD and D3(BJ) (101 atoms): 513 s on 16 vCPUs (AMD EPYC).", "searches for saddles and their ends with a learned potential, and not DFT, 3 runs (101 atoms): 29 to 525 s each on one shared H100.", "turning groups about their bonds, with no energies: 4 s on 4 vCPUs (AMD EPYC).", "relaxations with a learned potential, and not DFT, 2 runs (101 atoms): 77 to 108 s each on one shared H100.", "checks of the proposed structures with the learned potential PET-MAD and D3(BJ), 2 runs (101 atoms): 39 to 149 s each on 8 vCPUs (AMD EPYC, Intel Xeon).", "r²SCAN+rVV10 relaxation in our DFT code, with the learned potential PET-MAD choosing the steps, 7 runs (64 to 101 atoms): 88 to 287 s each on 16 vCPUs (AMD EPYC, Intel Xeon).", "r²SCAN+rVV10 single point in our DFT code, with a search for lower electronic states, 10 runs (64 to 101 atoms): 454 to 984 s each on 16 vCPUs (AMD EPYC, Intel Xeon).", "r²SCAN+rVV10 relaxation of a molecule in our DFT code, with the learned potential PET-MAD choosing the steps (37 atoms): 38 s on 16 vCPUs (AMD EPYC).", "r²SCAN+rVV10 single point of a molecule in our DFT code, with a search for lower electronic states, 2 runs (37 atoms): 40 to 72 s each on 16 vCPUs (AMD EPYC, Intel Xeon).", "r²SCAN+rVV10 search for saddles and their ends in our DFT code, with the learned potential PET-MAD choosing the steps (101 atoms): 4,539 s on 16 vCPUs (AMD EPYC).", "search for the lowest product with the learned potential PET-MAD and D3(BJ) (101 atoms): 639 s on 16 vCPUs (AMD EPYC).", "rev-vdW-DF2 single point in our DFT code, with a search for lower electronic states, 2 runs (64 to 101 atoms): 357 to 462 s each on 16 vCPUs (AMD EPYC).", "RPBE single point in our DFT code, with a search for lower electronic states, 2 runs (64 to 101 atoms): 319 to 426 s each on 16 vCPUs (AMD EPYC).", "r²SCAN+rVV10 single point in our DFT code, with a search for lower electronic states, 2 runs (64 to 101 atoms): 592 to 1,519 s each on 32 vCPUs (AMD EPYC, Intel Xeon).", "rev-vdW-DF2 single point of a molecule in our DFT code, with a search for lower electronic states (37 atoms): 34 s on 16 vCPUs (AMD EPYC).", "RPBE single point of a molecule in our DFT code, with a search for lower electronic states (37 atoms): 15 s on 16 vCPUs (AMD EPYC).", "rev-vdW-DF2 single points on 3 structures in our DFT code, with a search for lower electronic states (101 atoms): 1,238 s on 16 vCPUs (AMD EPYC).", "RPBE single points on 3 structures in our DFT code, with a search for lower electronic states (101 atoms): 1,309 s on 16 vCPUs (Intel Xeon).", "r²SCAN+rVV10 single points on 3 structures in our DFT code, with a search for lower electronic states (101 atoms): 2,780 s on 32 vCPUs (AMD EPYC).", "r²SCAN+rVV10 force constants by finite differences in our DFT code, 5 runs (37 to 101 atoms): 319 to 3,854 s each on 16 vCPUs (AMD EPYC)."]}